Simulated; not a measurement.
{"formula": "Cs2CuMnS4", "space_group": "Fddd", "property": "effective masses", "method": {"name": "r²SCAN+rVV10 without spin–orbit coupling or phonons, as the bare bands' conductivity masses, averaged over each edge's carriers at 300 K", "program": "The DFT code and BoltzTraP2 26.3.1", "known_error": "We have no test on magnets, whose masses depend strongly on the functional."}, "notes": ["A carrier's mass is the harmonic mean over directions.", "The distance to the next band is the least at one k-point, among the states within 0.1 eV of the edge.", "A density-of-states mass is that of one band with both spins which would hold as many carriers.", "The moments are held in their order, which a real crystal may have lost at 300 K. Another order, even of nearly the same energy, can halve or double a heavy mass.", "Values are capped at 50 mₑ. A heavier mass is only rough, and the interpolation's noise can make it far too light.", "Coordinates of k are in the reciprocal axes of the conventional cell.", "The remaining notes are on the crystal's structure and ground state.", "Without a U, the gap in r²SCAN+rVV10 of a compound with moments on an open d shell can be several times too narrow.", "r²SCAN+rVV10 can choose the wrong magnetic order, or give one to a crystal that really has none."], "caution": "Some of these results are doubtful; see the notes after them.", "values": {"electron_mass_mₑ": 1.3, "electron_masses_by_direction_mₑ": {"along b": 0.66, "along a": 2.0, "along c": 3.0}, "electron_density_of_states_mass_mₑ": 1.3, "effective_density_of_conduction_states_at_300_K_per_cm3": 3.6e+19, "conduction_bottom_at": "near k = (0.05, 1, 1)", "distance_to_the_next_conduction_band_of_its_spin_eV": 0.0, "distance_to_the_conduction_bottom_of_the_other_spin_eV": 0.95, "hole_mass_mₑ": 0.95, "hole_masses_by_direction_mₑ": {"along a": 0.35, "along c": 4.0, "along b": "over 50"}, "hole_density_of_states_mass_mₑ": 2.7, "effective_density_of_valence_states_at_300_K_per_cm3": 1.1e+20, "valence_top_at": "near k = (0.51, 0.03, 0.57)", "distance_to_the_next_valence_band_of_its_spin_eV": 0.0, "distance_to_the_valence_top_of_the_other_spin_eV": 0.18}, "structure": {"origin_choice": 2, "cell": {"a": 5.533, "b": 13.529, "c": 23.911}, "sites": [["Cs", "16g", 0.125, 0.125, 0.3016], ["Cu", "8a", 0.125, 0.125, 0.125], ["Mn", "8b", 0.125, 0.125, 0.625], ["S", "32h", 0.1055, 0.2854, 0.8245]], "relaxed_in": "r²SCAN+rVV10", "starting_structure": "a calculated one from the Alexandria database"}, "ground_state": {"method": "r²SCAN+rVV10", "program": "dft", "energy_above_hull_meV_per_atom": 25, "magnetic_order": "ferromagnetic", "kind_of_order_is_decided_in_this_method": false}, "notes_on_the_results": {"notes": ["Holes, whose edge lies at a point near k = (0.51, 0.03, 0.57): 0.35 mₑ along a, 4.00 along c and 63 along b, with a harmonic mean of 0.95. Their density-of-states mass, that of one band with both spins which would hold as many carriers as all their valleys do, is 2.66 mₑ. At the edge's own wavevector, the next band of its spin lies 0.12 eV lower. Among the states within 0.1 eV of the edge, that vertical distance falls to zero. The other spin's edge lies about 0.18 eV lower.", "The gap of these bands, 0.40 eV, is well under HSE06's, 0.83, but HSE06 can overstate the gaps of such compounds, so either may be the nearer.", "The real crystal may be a metal, without these band edges.", "The remaining notes are on the crystal's structure and ground state.", "The magnetic order is undecided, since the lowest states are too close to rank with confidence."]}, "run_times": {"this_property": ["r²SCAN+rVV10 single point with band energies, 7 runs (16 atoms, 80 k-points, spin-polarised): from 13 s (bands at 2 k-points) to 75 s (bands at 320 k-points) on 16 vCPUs, summing to 5.8 min.", "BoltzTraP2, band interpolation and Boltzmann transport (16 atoms, 16 bands, 540 irreducible k-points): 30 s on 4 vCPUs (AMD EPYC).", "Together these used 95 vCPU-minutes."]}}